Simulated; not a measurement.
{"formula": "CrCoIr2", "space_group": "Cmcm", "property": "magnetic ground state among collinear orders", "method": {"name": "r²SCAN", "program": "dft", "known_error": "On metals of V to Ni other than oxides and halides in our tests, it told rightly whether a magnet has a net moment or is an antiferromagnet in 82 of 96, made strong magnets' net moments 14% too large on average, and gave moments to 13 of 22 that have no magnetic order. Its competing phases and elements may have used any of our builds. Put on one zero, their energies agreed within 0.13 meV per atom in nine of ten, but about one magnetic run in fifty ended in another state."}, "notes": ["The moments are spins alone, and a site's is that within a sphere whose radius is about 0.4 of its atom's shortest bond.", "The values with spin–orbit coupling rest on a further run, with no atom moved and the spins started along c. All the others leave it out.", "Moments that are too large can reverse the polarisation's sign, as they do in iron.", "r²SCAN puts the magnetic metals Cr, Fe and Co too low in energy beside many of their compounds, so one that has been made can seem unstable, most of all where that element is among its competing phases.", "In our tests r²SCAN made most magnetic metals' net moments too large, a few by over half. A weak moment can be several times too large, and even a large one may not be real."], "caution": "Some of these results are doubtful; see the notes after them.", "structure": {"cell": {"a": 5.457, "b": 9.062, "c": 4.238}, "sites": [["Cr", "4c", 0, 0.1609, 0.25], ["Co", "4c", 0, 0.6651, 0.25], ["Ir", "8g", 0.2455, 0.4087, 0.25]], "relaxed_in": "r²SCAN", "starting_structure": "a calculated one from the Open Quantum Materials Database"}, "values": {"magnetic_order": "ferrimagnetic", "kind_of_order_is_decided_in_this_method": true, "net_moment_μB_per_formula_unit": 0.36, "magnetisation_T": 0.081, "site_moments_μB": {"Cr": -2.53, "Co": 2.01, "Ir": 0.55}, "spin_polarisation_at_fermi_level_percent": -30, "with_spin_orbit": {"sizes_of_spin_moments_μB": {"Cr": 2.51, "Co": 1.98, "Ir": 0.53}, "net_spin_moment_μB_per_formula_unit": 0.32}, "without_it_on_the_same_k_points": {"sizes_of_spin_moments_μB": {"Cr": 2.52, "Co": 2.02, "Ir": 0.55}, "net_spin_moment_μB_per_formula_unit": 0.38}, "list_of_orders": [{"order": "the ground state's order (spins opposed in all of the Co–Cr pairs at 2.64 Å, all at 2.73 Å and none of the Cr–Cr pairs at 3.61 Å)", "energy_meV_per_magnetic_atom": -250}, {"order": "spins opposed in all of the Co–Cr pairs at 2.64 Å, all at 2.73 Å and all of the Cr–Cr pairs at 3.61 Å", "energy_meV_per_magnetic_atom": -162}, {"order": "spins opposed in none of the Co–Cr pairs at 2.64 Å, all at 2.73 Å and all of the Cr–Cr pairs at 3.61 Å", "energy_meV_per_magnetic_atom": -91}, {"order": "parallel spins (0.9 μB on Cr and 1.0 μB on Co)", "energy_meV_per_magnetic_atom": 0}]}, "ground_state": {"method": "r²SCAN", "program": "dft", "energy_above_hull_meV_per_atom": 49}, "notes_on_the_results": {"notes": ["By their coarse meshes of k-points, the list's energies can be several meV off.", "The polarisation is averaged over about 0.1 eV, and is negative since it favours the minority spin.", "Spins are opposed in all of the Co–Cr pairs at 2.64 Å and in all at 2.73 Å.", "This is the lowest state found from 33 collinear starts. The list's distances and energies, per Cr or Co atom, are from rougher runs with fewer k-points, on one structure close to the final one. With the two compared states relaxed and with the full k-points, this state lies 174 meV per Cr or Co atom below parallel spins. The list leaves out further states, from −78 up."]}}